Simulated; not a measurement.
{"fragment": "I", "formula": "I", "covered_by": "F*, 16 in the cell, or 10.1 a nm²", "face": "MnP-type RhSi(011)", "about": "Part of a network of reactions for the thermal atomic layer deposition of RhSi on itself. The slab was cut from the crystal at rev-vdW-DF2's lattice (a = 5.570, b = 3.107, c = 6.393 Å), and is 7.0 Å thick, with its lowest 50% of atoms held and Si outermost. In rev-vdW-DF2 it had the lowest surface energy of 38 endings of 9 low-index faces that aren't polar, each in its smallest cell, at chemical potentials midway between those of the film's equilibria with its two neighbouring solids. In rev-vdW-DF2's tests of this slab with Cl, CO and an adatom, a finer k-mesh than the energies' moved an energy of adsorption by up to 0.02 eV (1.2%), and more held layers by 0.05 eV (3.8%), where the percentages are of those energies' mean size. The film is taken to be this form of the crystal, though it may grow in another, or be amorphous.", "method": "Plane-wave PAW DFT in our DFT code. rev-vdW-DF2 made the structures and vibrations, from starts that learned potentials proposed, and r²SCAN+rVV10, optB88-vdW and RPBE are single points on those structures. optB88-vdW is close kin to rev-vdW-DF2, so their agreement shows little. RPBE has no dispersion, so it binds large fragments too weakly, to the slab and to each other. A star marks what is adsorbed. Energies are electronic, with no zero-point energy unless they say so. PET-MAD ran with D3 dispersion. The slab is Rh48Si48, with its lowest 48 atoms held, in a cell of 1.58 nm² by 22.5 Å, with a dipole correction. Its k-mesh is 2×2 shifted for structures and 2×2 shifted for energies, which are extrapolated from a Gaussian smearing of 0.2 eV. Each energy had a search for lower electronic states. rev-vdW-DF2's also tested for a magnet, and the other methods have spin only where it found one. In a bond or a structure the slab's atoms are marked (s) and the layer's (l), and z is from the slab's highest atom under the layer alone. Atoms count as bonded within 1.22 times the sum of their covalent radii plus 0.1 Å, and hollows of different stacking aren't told apart. Wavenumbers are with the slab held still, so by the reduced mass the stretch of a bond to one of its atoms is too low, by up to about half where that atom is much the lighter. The layer is held still too, so the stretch of a heavy atom's bond to one of its light atoms can be several times too low. The layer's copies are spectators, and whatever the equation names is added to them. Every structure has that same count, which stay whole on the slab but are arranged anew, and its energy is taken against the layer alone, as its own search arranged it, which needn't be the lowest way. What is added can squeeze the spectators into the rest of a small cell, which can cost more than on a wide face at this coverage. Only a metal atom that is added, bare or in a complex, may bond to spectators, and not if one of its ligands is their like. Any other bond to one counts as another species, and so as another step. Whether such a layer would form, or last at a process's temperature, isn't tested here.", "the_layer_alone_in_rev-vdW-DF2": {"copies_by_their_bonds": {"F to 1 Si": 13, "F to 1 Rh and 1 Si": 3}, "it_rebuilds_the_face": "It moves atoms of the slab by up to about 1.8 Å."}, "known_errors": ["Against 9 binding energies of H, O and small molecules on Ru, Rh and Ir, derived from measurements, the mean absolute error was 0.33 eV (29% of the mean size) in rev-vdW-DF2, 0.49 (43%) in r²SCAN+rVV10, 0.33 (29%) in optB88-vdW and 0.29 (25%) in RPBE. In rev-vdW-DF2, all of them were too strong. RPBE's error is mostly that of NH₃ and two alkanes, which it binds too weakly or not at all. In rev-vdW-DF2, 7 differences between them of over 0.2 eV (0.61 on average) were 25% off, and 100% had the right sign. So rev-vdW-DF2 missed our pass mark (0.2 eV and 25%, with differences under 50% off and 85% right in sign). Trends between faces are barely tested. No measured case had a halogen, a precursor or a large ligand, or was on Mo or a compound.", "That check is of clean faces. Among spectators only two values were checked, water's binding among O on Ru and CO's barrier to burning among O on Rh (with 0.44 of a layer, against the measured 0.5), and the mean absolute error was 0.18 eV (20% of the mean size) in rev-vdW-DF2, 0.33 (37%) in r²SCAN+rVV10, 0.18 (21%) in optB88-vdW and 0.27 (30%) in RPBE. These are too few for a pass.", "A lower arrangement may exist. A fragment that is no step's reactant has seldom had such a start.", "Of 161 random states and tops on covered faces, a search twice as long from another seed found one lower by over 0.1 eV for 29 (18%), by 1.12 eV at most, and only a higher one for 25. It found one for 1 of the 2 that had none.", "In 14 random cases with no spin in the narrower cells, VASP's r²SCAN+rVV10 gave the saddles' heights over their two ends within 0.008 eV of this program's on average (1.0% of their mean size), and 0.04 eV at worst."], "search": "The learned potential PET-MAD relaxed 120 starts, and then 64 changes to the lowest. Some were set aside, as one of the slab's atoms left its site (11 starts). Another learned potential relaxed the lowest again. DFT relaxed 5 of the proposed structures.", "reaction": "I(g) → I*", "its_energy_eV": {"covered": {"rev-vdW-DF2": -2.59, "r²SCAN+rVV10": -2.69, "optB88-vdW": -2.59, "RPBE": -1.72, "range": "0.97 eV, 40% of their mean size (0.10 eV without RPBE)", "signs": "agree"}, "clean": {"rev-vdW-DF2": -2.57, "r²SCAN+rVV10": -2.59, "optB88-vdW": -2.54, "RPBE": -1.91}}, "rise_from_the_clean_face_eV": {"rev-vdW-DF2": -0.02, "r²SCAN+rVV10": -0.1, "optB88-vdW": -0.04, "RPBE": 0.19, "range": "0.29 eV, of values near zero (0.08 eV without RPBE)", "signs": "differ, but only by RPBE's"}, "in_rev-vdW-DF2": {"bonded": "I to 2 Rh", "bonded_on_the_clean_face": "I to 2 Rh and 1 Si", "bonds_to_the_slab_Å": {"I1–Rh(s)": [2.67, 2.69]}, "bader_charge_e": 0.05, "work_function_eV": {"the_layer_alone": 6.81, "with_it": 6.61}, "wavenumbers_cm-1": "51 98 133", "to_the_nearest_spectators_Å": ["I1–F(l) 3.11", "I1–F(l) 3.27", "I1–F(l) 3.30"], "structure_Å": "I1 0.00 0.00 0.37; Rh(s) 0.85 -0.87 -2.01; Rh(s) -1.58 0.50 -1.75; F(l) 3.10 -0.05 0.60; F(l) 0.74 -3.17 0.66; F(l) -0.49 3.23 -0.11"}, "doubts": ["Some of these results are doubtful; see the notes after them."], "notes_on_the_results": {"doubts": ["I*, with the layer, moves an atom of the slab by about 1.73 Å, so it doesn't simply lie on the face as that was cut.", "In rev-vdW-DF2 2 of 5 starts of I* didn't stay as they were. The lowest of those moved an atom of the surface by 2.8 Å, 1.23 eV below the given state, which may be short-lived."]}, "run_times": ["a search for a fragment's layers with the learned potential PET-MAD (128 atoms): 7,575 s on 16 vCPUs (AMD EPYC).", "anneals by molecular dynamics, and relaxations with a learned potential, and not DFT (112 atoms): 118 s on one shared H100.", "relaxations with a learned potential, and not DFT, 2 runs (112 to 113 atoms): 2 to 3 s each on one shared H100.", "rev-vdW-DF2 relaxation of a slab in our DFT code, 10 runs (112 to 113 atoms): 119 to 477 s each on 16 vCPUs (AMD EPYC, Intel Xeon).", "rev-vdW-DF2 single point on a slab in our DFT code, with a search for lower electronic states, 3 runs (112 to 113 atoms): 31 to 396 s each on 16 vCPUs (AMD EPYC).", "a search for a fragment's poses with the learned potential PET-MAD (97 atoms): 82 s on 16 vCPUs (Intel Xeon).", "a search for a fragment's poses among spectators with the learned potential PET-MAD (113 atoms): 831 s on 16 vCPUs (AMD EPYC).", "r²SCAN+rVV10 single point on a slab in our DFT code, with a search for lower electronic states, 2 runs (112 to 113 atoms): 248 to 541 s each on 16 vCPUs (AMD EPYC, Intel Xeon).", "optB88-vdW single point on a slab in our DFT code, with a search for lower electronic states, 2 runs (112 to 113 atoms): 41 to 50 s each on 16 vCPUs (AMD EPYC).", "RPBE single point on a slab in our DFT code, with a search for lower electronic states, 2 runs (112 to 113 atoms): 35 to 83 s each on 16 vCPUs (AMD EPYC, Intel Xeon).", "rev-vdW-DF2 force constants of an adsorbate by finite differences in our DFT code (113 atoms): 294 s on 16 vCPUs (AMD EPYC)."]}